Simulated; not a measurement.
{"formula": "Zn4(C2O4)(PO4)2·2H2O", "space_group": "P2_1/c", "property": "band gap under pressure", "method": {"name": "r²SCAN+rVV10, from cells of slightly less and more volume with the shape and atoms relaxed, at 0 K", "program": "dft", "known_error": "In our tests of r²SCAN on nine mostly stiff crystals without moments, the gap's dE/d ln V was on average 1.0 eV from the measured one and its dE/dP 7 meV per GPa, though a soft crystal's error per GPa can be many times that."}, "notes": ["The remaining notes are on the crystal's structure and ground state.", "The gap in r²SCAN+rVV10 is typically 20 to 30% too narrow, by our tests."], "values": {"gap_slope_with_pressure_meV_per_GPa": -42.5, "gap_slope_with_log_volume_eV": 2.67, "least_direct_gap_slope_with_log_volume_eV": 2.56, "hydrostatic_bulk_modulus_GPa": 62.9}, "structure": {"cell": {"a": 7.792, "b": 4.762, "c": 15.252, "beta": 114.76}, "sites": [["Zn", "4e", 0.0732, 0.0201, 0.368], ["Zn", "4e", 0.3944, 0.5259, 0.3047], ["H", "4e", 0.133, 0.7406, 0.526], ["H", "4e", 0.2883, 0.5243, 0.0396], ["C", "4e", 0.4337, 0.1252, 0.9931], ["P", "4e", 0.1911, 0.5255, 0.6945], ["O", "4e", 0.0366, 0.6398, 0.6003], ["O", "4e", 0.1573, 0.6597, 0.7789], ["O", "4e", 0.1887, 0.2026, 0.6951], ["O", "4e", 0.2068, 0.6668, 0.9946], ["O", "4e", 0.3371, 0.2043, 0.9077], ["O", "4e", 0.3865, 0.644, 0.71], ["O", "4e", 0.4331, 0.2333, 0.0679]], "relaxed_in": "r²SCAN+rVV10", "starting_structure": "a measured one from the Crystallography Open Database"}, "ground_state": {"method": "r²SCAN+rVV10", "program": "dft", "energy_above_hull_meV_per_atom": 24, "band_gap_eV": 3.86, "magnetic_order": "none"}, "notes_on_the_results": {"notes": ["With 2% less and more volume (steps of 0.02 in ln V), and the shape and atoms relaxed, the pressure changes by +1.34 and −1.18 GPa, which is a bulk modulus of 62.9 GPa. Each 1% of volume changes a by 0.36%, b by 0.22% and c by 0.32%, and the angles too.", "The r²SCAN+rVV10 gap changes by −50 meV when squeezed and by +57 meV when stretched, so dE/d ln V is 2.67 eV and dE/dP is −42.5 meV per GPa.", "The least direct gap changes by −48 meV when squeezed and by +54 meV when stretched, so its dE/d ln V is 2.56 eV and its dE/dP is −40.7 meV per GPa."]}, "run_times": {"this_property": ["r²SCAN+rVV10 relaxation in a fixed cell, 4 runs (52 atoms, 80 k-points): from 48 s (6 steps) to 89 s (7 steps) on 16 vCPUs (AMD EPYC), summing to 4.3 min.", "r²SCAN+rVV10 relaxation in a fixed cell (52 atoms, 80 k-points, 8 steps): 6 s on one H100 GPU.", "r²SCAN+rVV10 relaxation in a fixed cell, 2 runs (52 atoms, 80 k-points, 5 steps): 35 s to 1.9 min each on 16 vCPUs.", "r²SCAN+rVV10 single point with band energies, 3 runs (52 atoms, bands at 37 k-points): from 13 s (24 k-points) to 15 s (18 k-points) on 16 vCPUs (AMD EPYC), summing to 43 s.", "Together these used 2.0 vCPU-hours and 6 s of an H100."]}}